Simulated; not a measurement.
{"formula": "AgBiNiF6", "space_group": "P-31c", "property": "electronic permittivity and Born charges", "method": {"name": "HSE06 perturbation theory, with the ions held, on the structure from r²SCAN+U (U = 2.4 eV on Ni), in its magnetic order", "program": "dft", "known_error": "In our tests of HSE06 on 15 magnetic insulators, beside four in which it gave no value or didn't finish, the electronic permittivity was typically 6% from the measured one, and no crystal's mean error was much over 10%, except in two compounds of Eu, whose values were 20 and 51% too high."}, "notes": ["The indices and the reflectance, at normal incidence, hold well below the gap and above the vibrations, and the polarisability is by Clausius and Mossotti's relation. A single permittivity is a mean over directions, and the single index and the reflectance follow from the mean electronic permittivity. The principal indices are listed lowest first, and the birefringence is their spread.", "Tensors have x along a and y in the plane of a and b, and a Born tensor is that of the atom at its site's listed position, with a row for each direction of the field.", "The values leave out spin–orbit coupling.", "The remaining notes are on the crystal's structure and ground state.", "In our tests on five chlorides and bromides, the gap in r²SCAN with a U was up to 1.5 eV too narrow. We have tested no fluoride, whose gap may be several eV too narrow.", "With spin–orbit coupling a gap in r²SCAN+U is usually too narrow, so it needn't be nearer the real one than the gap without.", "r²SCAN+U can choose the wrong magnetic order, or give one to a crystal that really has none."], "caution": "Some of these results are doubtful; see the notes after them.", "values": {"electronic_permittivity": 2.65, "refractive_index": 1.63, "principal_refractive_indices": [1.562, 1.662, 1.662], "birefringence": 0.099, "reflectance_below_the_gap": 0.057, "electronic_polarisability_Å3_per_formula_unit": 11.6, "electronic_permittivity_tensor": [[2.76, 0, 0], [0, 2.76, 0], [0, 0, 2.44]], "born_charges_e": [{"site": "Ag", "mean": 1.43, "tensor": [[1.46, 0.12, 0], [-0.12, 1.46, 0], [0, 0, 1.36]]}, {"site": "Bi", "mean": 4.07, "tensor": [[4.57, 0, 0], [0, 4.57, 0], [0, 0, 3.06]]}, {"site": "Ni", "mean": 2.11, "tensor": [[2.4, 0, 0], [0, 2.4, 0], [0, 0, 1.53]]}, {"site": "F", "mean": -1.27, "tensor": [[-1.8, -0.27, 0.43], [-0.2, -1.01, -0.27], [0.5, -0.25, -0.99]]}]}, "structure": {"cell": {"a": 5.795, "c": 9.372}, "sites": [["Ag", "2b", 0, 0, 0], ["Bi", "2c", "1/3", "2/3", 0.25], ["Ni", "2d", "2/3", "1/3", 0.25], ["F", "12i", 0.0341, 0.381, 0.634]], "relaxed_in": "r²SCAN+U (U = 2.4 eV on Ni)", "starting_structure": "a calculated one from the Alexandria database"}, "ground_state": {"method": "r²SCAN+U", "program": "dft", "energy_above_hull_meV_per_atom": 99, "magnetic_order": "antiferromagnetic", "kind_of_order_is_decided_in_this_method": false}, "notes_on_the_results": {"notes": ["The structure's stability wasn't tested in HSE06. In r²SCAN+U a vibration at Γ is imaginary, at 71i cm⁻¹.", "The remaining notes are on the crystal's structure and ground state.", "The magnetic order is undecided, since the lowest states are too close to rank with confidence.", "The gap depends on the order: in r²SCAN+U and on the same k-points, another state, with a net moment of 2.0 μB per formula unit, has a gap that is 0.06 eV narrower."]}, "run_times": {"this_property": ["HSE06 single point (18 atoms, 12 k-points, spin-polarised): 52 s on 16 vCPUs (Intel Xeon).", "HSE06 DFPT permittivity and Born charges with their ground state (18 atoms, 12 k-points, further k-points of its own for the field's response, spin-polarised): 6.2 min on 16 vCPUs (Intel Xeon).", "Together these used 1.9 vCPU-hours."]}}